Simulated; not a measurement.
{"formula": "BaZrSi2O7", "space_group": "C2", "property": "band gap", "method": {"name": "HSE06, without phonons or spin–orbit coupling, but for the values that name the coupling", "program": "dft"}, "notes": ["HSE06's band edges were sought on its k-mesh, at points where the ground state's bands lie at or near their edges, and where its own levels pointed to a narrower gap. So a place that symmetry doesn't fix is usually taken from those bands, and is only rough.", "Coordinates of k are in the reciprocal axes of the conventional cell."], "structure": {"cell": {"a": 7.192, "b": 8.848, "c": 4.718, "beta": 98.82}, "sites": [["Ba", "2a", 0, 0, 0], ["Zr", "2a", 0, 0.5931, 0], ["Si", "4c", 0.2066, 0.2704, 0.4312], ["O", "2b", 0, 0.2029, 0.5], ["O", "4c", 0.1481, 0.77, 0.2739], ["O", "4c", 0.164, 0.4287, 0.2533], ["O", "4c", 0.2117, 0.6449, 0.7721]], "relaxed_in": "r²SCAN", "starting_structure": "a calculated one from the Alexandria database"}, "values": {"band_gap_eV": 6.09, "gap_type": "indirect", "valence_top_at": "zone-boundary point k = (0, 1, 0.5)", "conduction_bottom_at": "zone-boundary point k = (0, 1, 0)", "least_direct_gap_eV": 6.28, "least_direct_gap_at": "near k = (0, 0.67, 0)", "band_gap_with_spin_orbit_eV": 6.07}, "ground_state": {"method": "r²SCAN", "program": "dft", "energy_above_hull_meV_per_atom": 76, "band_gap_eV": 4.91, "magnetic_order": "none"}, "notes_on_the_results": {"notes": ["The gap with spin–orbit coupling is HSE06's, less the 0.02 eV that the coupling takes from the gap in r²SCAN on this structure.", "The remaining notes are on the crystal's structure and ground state.", "The crystal lies 76 meV per atom above another structure of this formula, one built by analogy with a form of SrZrSi₂O₇, in space group P2_1/c."], "on_the_method": {"known_error": "In our tests on 19 crystals other than halides to which it gave over 6 eV, HSE06 missed the measured gap, mostly an edge of absorption, by 0.65 eV on average, and was usually too narrow."}}, "run_times": {"this_property": ["HSE06 single point with band energies (11 atoms, 36 k-points, bands at 6 k-points): 9 s on 16 vCPUs (AMD EPYC).", "r²SCAN+SOC single point with band energies (11 atoms, 75 k-points, with a search for the band edges over many further k-points): 19 s on 16 vCPUs (AMD EPYC).", "Together these used 7.5 vCPU-minutes.", "Of these, the runs added for a study of the band edges with spin–orbit coupling (methods run: r²SCAN+SOC) used 5.1 vCPU-minutes.", "A calculation may also rest on runs that weren't added for it."]}}